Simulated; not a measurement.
{"formula": "V2FeB2", "space_group": "P4/mbm", "property": "magnetocrystalline anisotropy and orbital moments", "method": {"name": "r²SCAN with spin–orbit coupling, in the projected form, by second variation, summed by tetrahedra, without the spins' canting", "program": "dft", "known_error": "On 20 ferromagnetic metals in our tests, given their measured structures and orders, it had the measured easy direction for 16 and the anisotropy constant within a factor of two for 10, but another order can reverse its sign. r²SCAN has no unique form for spins that can tilt. On 60 random magnets with small cells, in the DFT code but with smearing, older PAW data and coarser k-meshes, the spin–orbit part in its multicollinear form, which we trust less, differed from the projected form's by a median of 21%, and had the other sign for 6."}, "notes": ["The anisotropy is for 0 K, and includes the dipolar energy. We haven't tested the orbital moments against measurements.", "The remaining notes are on the crystal's structure and ground state.", "r²SCAN puts the magnetic metals Cr, Fe and Co too low in energy beside many of their compounds, so one that has been made can seem unstable, most of all where that element is among its competing phases.", "r²SCAN can give a metal moments that are too large, or that the real one lacks, and can choose the wrong order."], "structure": {"cell": {"a": 5.56, "c": 3.032}, "sites": [["V", "4g", 0.178, 0.678, 0], ["Fe", "2b", 0, 0, 0.5], ["B", "4h", 0.3879, 0.8879, 0.5]], "relaxed_in": "r²SCAN", "starting_structure": "a calculated one from the Alexandria database"}, "values": {"anisotropy_constant_MJ_per_m3": -0.29, "anisotropy_energy_meV_per_magnetic_atom": -0.085, "easy_plane_at_right_angles_to": "c", "direction_is_clear_of_the_k_point_error": true, "orbital_moments_μB": {"spins along c": {"Fe": 0.029}, "spins along a": {"Fe": 0.034}}}, "ground_state": {"method": "r²SCAN", "program": "dft", "energy_above_hull_meV_per_atom": 51, "magnetic_order": "antiferromagnetic"}, "notes_on_the_results": {"notes": ["In the calculated order, spins are parallel out to 3.03 Å, and opposed in all of the Fe–Fe pairs at 3.93 Å and in all at 4.96 Å. The real crystal's pattern can be another.", "Spin–orbit coupling is added to the collinear state by second variation. In r²SCAN the spin moments within atomic spheres are Fe ±2.11 μB.", "The spins lie in the plane at right angles to c. Along c they cost 0.085 meV per magnetic atom more, so K = −0.289 MJ/m³, to within about 0.018 from the k-points and how they are summed.", "In meV per magnetic atom, the energy along a less that along c is made of −0.123 from spin–orbit coupling in second variation with smearing, +0.011 from removing the smearing and +0.028 from the dipolar fields between the atoms (without a sample's shape). Half the change in each element's spin–orbit energy is V −0.021, Fe −0.100, B +0.000. That splits what two elements cause together equally between them, and would add up to the first part if second order were exact.", "Orbital moments are means over a site's atoms, projected on orthogonalised (Löwdin) atomic orbitals, in second variation, and positive where parallel to the atom's spin.", "The dipolar part is summed over the spin density of the run without spin–orbit coupling. It leaves out each atom's field on itself, taking an atom to be all the points that lie nearest to it. With touching spheres as the atoms, it would be +0.029 meV per magnetic atom, in place of +0.028.", "In its projected form, r²SCAN sees the spin density only along the direction that is being tested, so a tilt of the spins away from that direction has no exchange field. Symmetry lets the spins cant when they lie along some of these directions. The projected form leaves out the energy of that canting, which can exceed the whole anisotropy, and reverse its sign.", "The finest k-mesh has 3,456 points. The directions' energies are summed on it by tetrahedra, which have no smearing but converge more slowly with the k-mesh. The density, the spin and orbital moments and the elements' shares have a Gaussian smearing of 0.1 eV. The PAW data and the cutoff, of 561 eV, are the defaults of the DFT code."]}, "run_times": {"this_property": ["r²SCAN single point (10 atoms, 432 k-points, spin-polarised): 18 s on 4 vCPUs (Intel Xeon).", "NumPy and SciPy, dipolar sum over the spin density: 4 s on 4 vCPUs (Intel Xeon).", "r²SCAN single point with force-theorem magnetic anisotropy, continued from the converged state (10 atoms, 432 k-points, 3,456-point k-mesh for the non-self-consistent bands, spin-polarised): 3.0 min on 4 vCPUs (Intel Xeon).", "Together these used 14 vCPU-minutes."]}}